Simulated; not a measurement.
{"formula": "Ga2GeO5", "space_group": "Pnnm", "property": "lattice thermal conductivity", "of": {"temperature_K": 600}, "method": {"name": "the phonons' Boltzmann equation with three-phonon, four-phonon and isotope scattering, and wave-like tunnelling between branches, on forces from r²SCAN", "program": "The DFT code, phono3py 4.13 and FourPhonon 1.3, with our own scripts for the force constants", "known_error": "In our test of r²SCAN near 300 K on 7 crystals with such strongly damped phonons, it was typically a factor of 1.4 from the measured value, and mostly too low."}, "notes": ["The crystal is taken as perfectly ordered, and any mixing of its elements on one kind of site, as in a solid solution, would usually lower the conductivity, and greatly if their masses differ widely.", "The conductivity is a mean over directions, for the perfect lattice as it is at 0 K, whether or not that survives to this temperature.", "The force constants were fitted to the forces in 46 randomly displaced supercells, with Born charges found by perturbation theory with r²SCAN.", "The strongest bonds set the cubic forces' share, which says little of a loosely held atom.", "The carriers' medians are weighted by the heat that each mode carries, and that of the free path needn't be the product of the other two. These medians follow whichever modes still carry the heat, so more scattering can raise them.", "Branches are counted from the lowest at each wavevector.", "The phonons' mesh has 175 wavevectors, and a listed mode's share of the heat is that of all its equivalent wavevectors together. The modes nearest Γ also stand for the longer waves that the mesh misses, so their shares, and those of the lowest frequencies, depend on the mesh. The four-phonon rates are sampled at random, so the lifetime and share of a mode that is scattered mostly that way can be far off.", "Tunnelling between branches is in the conductivity, and is left out of the shares of the heat and of the medians. Tunnelling isn't calculated again for any figure in grains, with one isotope or without four-phonon scattering.", "The grains' walls are taken to scatter every phonon.", "Wavevectors q are in the reciprocal axes of the conventional cell.", "The remaining notes are on the crystal's structure and ground state.", "The gap in r²SCAN is typically 20 to 30% too narrow, by our tests."], "caution": "Some of these results are doubtful; see the notes after them.", "structure": {"cell": {"a": 8.12, "b": 8.286, "c": 5.842}, "sites": [["Ga", "4e", 0, 0, 0.2437], ["Ga", "4g", 0.1304, 0.3601, 0], ["Ge", "4g", 0.2464, 0.7511, 0], ["O", "4g", 0.0741, 0.1367, 0], ["O", "4g", 0.1003, 0.5983, 0], ["O", "4g", 0.4309, 0.638, 0], ["O", "8h", 0.2289, 0.8732, 0.2439]], "relaxed_in": "r²SCAN", "starting_structure": "a calculated one from the Materials Cloud three-dimensional crystals database, as copied in the data set Massive Atomic Diversity"}, "values": {"conductivity_W_per_m_K": 1.9, "conductivity_by_axis_W_per_m_K": {"a": 1.5, "b": 2.1, "c": 2.2}, "isotopically_pure_conductivity_W_per_m_K": 2.0, "conductivity_in_100_nm_grains_W_per_m_K": 1.8, "lattice_thermal_diffusivity_mm2_per_s": 0.64, "isochoric_heat_capacity_MJ_per_m3_K": 3.05, "heat_carriers": {"median_free_path_nm": 4.4, "median_speed_km_per_s": 3.1, "median_lifetime_ps": 1.3, "percent_of_heat_capacity_that_carries_half_the_heat": 0.79}, "frequency_below_which_heat_is_carried_cm-1": {"50%": 74, "90%": 346}, "percent_of_heat_by_frequency_cm-1": {"0 to 50": 31, "50 to 100": 29, "100 to 150": 10, "150 to 200": 8, "200 to 250": 5, "250 to 300": 3, "300 to 350": 3, "350 to 400": 2, "400 to 450": 2, "450 to 500": 1, "over 500": 5}, "percent_of_heat_by_branch": {"1": 23, "2": 18, "3": 5, "4": 14, "5": 1, "6": 1, "7 to 96": 38}, "modes_that_carry_the_most_heat": [{"branch": 2, "at": "q = (1/5, 0, 0)", "equivalent_wavevectors": 2, "frequency_cm-1": 27, "speed_km_per_s": 3.1, "lifetime_ps": 24, "percent_of_heat": 4.4}, {"branch": 1, "at": "q = (0, 0, 1/7)", "equivalent_wavevectors": 2, "frequency_cm-1": 25, "speed_km_per_s": 3.1, "lifetime_ps": 23, "percent_of_heat": 4.3}, {"branch": 1, "at": "q = (0, 1/5, 0)", "equivalent_wavevectors": 2, "frequency_cm-1": 27, "speed_km_per_s": 3.4, "lifetime_ps": 16, "percent_of_heat": 3.5}, {"branch": 1, "at": "q = (1/5, 1/5, 0)", "equivalent_wavevectors": 4, "frequency_cm-1": 37, "speed_km_per_s": 3.2, "lifetime_ps": 9.2, "percent_of_heat": 3.1}, {"branch": 2, "at": "q = (1/5, 0, 1/7)", "equivalent_wavevectors": 4, "frequency_cm-1": 39, "speed_km_per_s": 3.1, "lifetime_ps": 7.7, "percent_of_heat": 2.5}, {"branch": 4, "at": "q = (1/5, 0, 0)", "equivalent_wavevectors": 2, "frequency_cm-1": 48, "speed_km_per_s": 5.7, "lifetime_ps": 3.8, "percent_of_heat": 2.5}, {"branch": 4, "at": "q = (0, 0, 1/7)", "equivalent_wavevectors": 2, "frequency_cm-1": 60, "speed_km_per_s": 6.8, "lifetime_ps": 2.5, "percent_of_heat": 2.5}, {"branch": 1, "at": "q = (0, 1/5, 1/7)", "equivalent_wavevectors": 4, "frequency_cm-1": 41, "speed_km_per_s": 3.5, "lifetime_ps": 5.8, "percent_of_heat": 2.4}], "heat_capacity_weighted_anharmonic_linewidth_percent_of_frequency": 7.2, "that_linewidth_without_four_phonon_scattering_percent": 4.7, "cubic_forces_at_classical_thermal_displacements_percent_of_harmonic": 20, "four_phonon_percent_of_heat_carrying_phonons_scattering": 26, "tunnelling_percent_of_conductivity": 41}, "ground_state": {"method": "r²SCAN", "program": "dft", "energy_above_hull_meV_per_atom": 14, "magnetic_order": "none"}, "notes_on_the_results": {"notes": ["The conductivity would be 31% higher without four-phonon scattering, and 1% lower in the relaxation-time approximation.", "Our own correction for the longest sound waves, which phono3py's mesh samples poorly, gives 9% of the conductivity.", "At 600 K its phonons are strongly damped. Heat then also shifts their frequencies, which is left out, and can change the value by a third or more.", "In its harmonic spectrum, by frozen waves, a mode at Γ or on the zone's boundary is too soft, beside the calculation's noise, to be sure of its frequency or that it's real."]}, "run_times": {"this_property": ["Drawing of randomly displaced supercells: 3 s on 4 vCPUs (AMD EPYC).", "r²SCAN single point, 50 runs: from 17 s (96 atoms, 4 k-points) to 2.6 min (160 atoms, 2×2×2 k-mesh) on 16 vCPUs (AMD EPYC), summing to 42 min.", "r²SCAN DFPT permittivity and Born charges with their ground state (32 atoms, 24 k-points, 96-point k-mesh for the field's response in a reduced basis): 7.3 min on 16 vCPUs (Intel Xeon).", "phono3py and FourPhonon, phonon Boltzmann transport with three-phonon scattering and randomly sampled four-phonon processes, after a fit of force constants to given forces (32 atoms, 175 three-phonon q-points): 9.5 min on 16 vCPUs (AMD EPYC).", "Together these used 16 vCPU-hours."]}}